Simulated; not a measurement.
{"formula": "TlCu(SO4)(OH)", "space_group": "P2_1/m", "property": "magnetic ordering temperature, exchange couplings and magnons", "method": {"name": "r²SCAN+U+rVV10 (U = 3 eV on Cu) fit to collinear orders' energies, with a classical Monte Carlo", "program": "The DFT code and UppASD 6.0.2", "known_error": "Our tests had too few crystals with such spins to give its error."}, "notes": ["These values belong to the calculated collinear order, which may well not be the real one, and another order would have others.", "The couplings are from the energies of collinear orders, with the relaxed crystal held. 16 runs were made, in cells of up to 36 atoms. The k-meshes have 20 to 40 points.", "Without a U, this fit gave KCuF₃ five times its measured temperature, so with spins on Cu its temperatures may be far too high.", "The Curie–Weiss temperature is much rougher than an ordering temperature, and can have the wrong sign where couplings compete.", "A coupling's neighbours are the number of such pairs that an atom of its first site has, on average.", "With the same couplings, quantum spins S would have mean-field and Curie–Weiss temperatures (S + 1)/S times as large as these classical ones.", "With a U the couplings and magnons may still be too strong. Classical spins order too low, which can hide that in the temperature.", "The values leave out spin–orbit coupling.", "The remaining notes are on the crystal's structure and ground state.", "In our tests on ten oxides and oxychlorides of divalent Cu, the gap in r²SCAN with a U missed measured ones by 0.4 eV on average, and was from 1.0 too narrow to 0.4 too wide.", "r²SCAN+U+rVV10 can choose the wrong magnetic order, or give one to a crystal that really has none.", "Where Cu is beyond divalent, the gap and the moments can be false: r²SCAN with a U gave both to LaCuO₃, whose films are paramagnetic metals (Wang et al., arXiv:2504.07369, 2025)."], "caution": "Some of these results are doubtful; see the notes after them.", "values": {"curie_temperature_K": 0.77, "mean_field_temperature_K": 8.0, "curie_weiss_temperature_K": 8.0, "model_keeps_the_order": true, "magnon_bandwidth_meV": 10, "mean_spins_with_what_they_induce_μB": {"Cu": 1.0}, "chief_couplings": [{"pair": "Cu–Cu", "distance_Å": 2.91, "neighbours": 2, "J_meV": 1.25}, {"pair": "Cu–Cu", "distance_Å": 5.31, "neighbours": 4, "J_meV": 0.02}, {"pair": "Cu–Cu", "distance_Å": 5.82, "neighbours": 2, "J_meV": -0.25}, {"pair": "Cu–Cu", "distance_Å": 7.32, "neighbours": 2, "J_meV": -0.02}]}, "structure": {"cell": {"a": 4.436, "b": 5.825, "c": 8.741, "beta": 94.59}, "sites": [["Tl", "2e", 0.1134, 0.25, 0.3962], ["Cu", "2a", 0, 0, 0], ["H", "2e", 0.4086, 0.25, 0.1041], ["S", "2e", 0.4816, 0.25, 0.7762], ["O", "2e", 0.1907, 0.25, 0.1088], ["O", "2e", 0.6508, 0.25, 0.639], ["O", "2e", 0.7047, 0.25, 0.9203], ["O", "4f", 0.2979, 0.0402, 0.7856]], "relaxed_in": "r²SCAN+U+rVV10 (U = 3 eV on Cu)", "starting_structure": "a measured one from the Crystallography Open Database"}, "ground_state": {"method": "r²SCAN+U+rVV10", "program": "dft", "energy_above_hull_meV_per_atom": 0, "magnetic_order": "ferromagnetic", "kind_of_order_is_decided_in_this_method": false}, "notes_on_the_results": {"notes": ["They are fitted to E = −Σ J e·e over pairs of unit vectors, so a positive J favours parallel spins. There are 6 couplings, out to 8.7 Å, which take in those of longer bonds. Of the couplings, 2 are too small to tell from none, and taken as none. The fit has no separate term for one bond within that reach. The fit misses the energies by 0.01 meV per spin, where those energies span 2.6 meV per spin.", "All of one atom's couplings add up to: Cu +2.07 meV.", "In the model this order is stable against every small turn, so no spiral, canting or other order lies lower.", "In one direction its order has next to no stiffness, since its layers or chains are hardly coupled or since couplings cancel, and a lone layer or chain of such spins never quite orders. So the Monte Carlo's figure is only an estimate: the temperature at which the order spreads across the finite sample that was simulated, or across one of its layers. Whether and where the real crystal orders would depend on its anisotropy and on quantum fluctuations, which are left out.", "The magnons are from linear spin-wave theory without anisotropy, and some spins twist almost freely, at least in one direction, so no stiffness is given for the long waves.", "The remaining notes are on the crystal's structure and ground state.", "The magnetic order is undecided, since the lowest states are too close to rank with confidence."]}, "run_times": {"this_property": ["r²SCAN+U+rVV10 single point, 15 runs (spin-polarised): from 11 s (18 atoms, 40 k-points) to 20 s (36 atoms, 20 k-points) on 16 vCPUs (AMD EPYC), summing to 3.8 min.", "r²SCAN+U+rVV10 single point (18 atoms, 40 k-points, spin-polarised): 30 s on 4 vCPUs (AMD EPYC).", "UppASD, classical Heisenberg Monte Carlo temperature scan with the model's ground state and spin waves (2 spins and 10 couplings per cell, supercells of some thousands of spins): 18 s on 16 vCPUs (Intel Xeon).", "Together these used 67 vCPU-minutes."]}}